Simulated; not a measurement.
{"formula": "Ti4Co3Ir", "space_group": "R-3m", "property": "orbital make-up of the electronic states", "method": {"name": "r²SCAN, with Löwdin's projections of the states", "program": "our DFT code", "known_error": "In our tests on 61 crystals, our DFT code and VASP agreed within 0.05 eV on a centre and 1 point on a share nine times in ten, but another choice of orbitals often changes a share by 10 to 60% of itself, and typically moves a centre by 0.1 eV, or by 0.3 for an early metal's d and 0.7 for a metal's p."}, "notes": ["Our DFT code projects the states on free atoms' orbitals, made orthogonal by Löwdin's method, and our own script averages over energy, so counts and shares are approximate.", "A shell's centre is the mean energy of the middle 80% of its filled states, over all its element's atoms, and its marks are the means around their 10% and 90% points. Its count includes its share of the bonds, so a formally empty shell has one too.", "Energies are from the Fermi level, and states are counted down to −12 eV, or −17 for Ti 3d. A shell may have gaps between its marks, so its centre is a mean and needn't be a level. Weight in a distant band can pull a mark far out, and the centre too.", "Densities of states are of both spins, and are converged to about 5%, except beside narrow peaks and in dips. Those at the Fermi level are averaged over about 0.1 eV, so beside a steep edge they take in its tail.", "The rest of the states lies in shells that aren't named, such as most elements' outer s, or in no orbital, as between the atoms. Most metals' empty p shells aren't projected on, so their neighbours' counts and shares take in part of that weight.", "These states are calculated without spin–orbit coupling, which would split Ir 5d.", "The remaining notes are on the crystal's structure and ground state.", "r²SCAN can give a metal moments that are too large, or that the real one lacks, and can choose the wrong order."], "values": {"filled_shells": {"Ti 3d": {"electrons_per_atom": 2.9, "centre_eV": -2.46, "lower_mark_eV": -4.7, "upper_mark_eV": -0.5}, "Co 3d": {"electrons_per_atom": 7.8, "centre_eV": -2.63, "lower_mark_eV": -4.2, "upper_mark_eV": -1.4}, "Ir 5d": {"electrons_per_atom": 7.9, "centre_eV": -3.98, "lower_mark_eV": -5.1, "upper_mark_eV": -2.3}}, "states_at_the_fermi_level_per_eV_per_atom": 0.68, "mean_states_per_eV_per_atom_in_ranges_from_the_fermi_level": {"−1.5 to 0 eV": 0.6, "−0.3 to 0 eV": 0.55, "0 to 0.3 eV": 0.72, "0 to 1.5 eV": 1.38}, "shares_at_the_fermi_level_percent": {"Ti 3d": 68, "Co 3d": 14, "Ir 5d": 3, "the rest": 15}, "states_at_the_fermi_level_per_eV_per_atom_of_its_element": {"Ti 3d": 0.93, "Co 3d": 0.25, "Ir 5d": 0.14}}, "structure": {"cell": {"a": 4.272, "c": 20.971}, "sites": [["Ti", "6c", 0, 0, 0.1226], ["Ti", "6c", 0, 0, 0.3726], ["Co", "3a", 0, 0, 0], ["Co", "6c", 0, 0, 0.2499], ["Ir", "3b", 0, 0, 0.5]], "relaxed_in": "r²SCAN", "starting_structure": "a calculated one from the Alexandria database"}, "ground_state": {"method": "r²SCAN", "program": "our DFT code", "energy_above_hull_meV_per_atom": 0, "magnetic_order": "ferromagnetic"}, "notes_on_the_results": {"notes": ["Within 1.5 eV of the Fermi level the density of states, per eV and atom and averaged over about 0.1 eV, is highest (2.80) at +1.25 eV. Within 1.5 eV of the Fermi level it is lowest (0.40) at +0.50 eV."]}, "run_times": {"this_property": ["Our DFT code, r²SCAN single point with density of states (8 atoms, 10×10×10 k-mesh, 18×18×18 k-mesh for the density of states, spin-polarised): 61 s on 16 vCPUs (AMD EPYC)."]}}